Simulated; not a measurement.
{"fragment": "Cl", "formula": "Cl", "covered_by": "Cl*, 6 in the cell, or 5.3 a nm²", "face": "Mo(110)", "about": "Part of a network of reactions for the thermal atomic layer deposition of Mo on itself. The slab was cut from the crystal at rev-vdW-DF2's lattice (a = 3.149 Å), and is 6.7 Å thick, with its lowest 50% of atoms held. In rev-vdW-DF2's tests of this slab with Cl, CO and an adatom, a finer k-mesh than the energies' moved an energy of adsorption by up to 0.03 eV (1.5%), a wider cell (where the site was the same) by 0.02 eV (0.8%), and more held layers by 0.02 eV (0.9%), where the percentages are of those energies' mean size. ", "method": "Plane-wave PAW DFT in our DFT code. rev-vdW-DF2 made the structures and vibrations, from starts that learned potentials proposed, and r²SCAN+rVV10, optB88-vdW and RPBE are single points on those structures. optB88-vdW is close kin to rev-vdW-DF2, so their agreement shows little. RPBE has no dispersion, so it binds large fragments too weakly, to the slab and to each other. A star marks what is adsorbed. Energies are electronic, with no zero-point energy unless they say so. PET-MAD ran with D3 dispersion. The slab is Mo64, with its lowest 32 atoms held, in a cell of 1.12 nm² by 22.5 Å, with a dipole correction. Its k-mesh is 2×2 shifted for structures and 3×3 for energies, which are extrapolated from a Gaussian smearing of 0.2 eV. Each energy had a search for lower electronic states. rev-vdW-DF2's also tested for a magnet, and the other methods have spin only where it found one. In a bond or a structure the slab's atoms are marked (s) and the layer's (l), and z is from the slab's highest atom under the layer alone. Atoms count as bonded within 1.22 times the sum of their covalent radii plus 0.1 Å, and hollows of different stacking aren't told apart. Wavenumbers are with the slab held still, so by the reduced mass the stretch of a bond to one of its atoms is too low, by up to about half where that atom is much the lighter. The layer is held still too, so the stretch of a heavy atom's bond to one of its light atoms can be several times too low. The layer's copies are spectators, and whatever the equation names is added to them. Every structure has that same count, which stay whole on the slab but are arranged anew, and its energy is taken against the layer alone, as its own search arranged it, which needn't be the lowest way. What is added can squeeze the spectators into the rest of a small cell, which can cost more than on a wide face at this coverage. Only a metal atom that is added, bare or in a complex, may bond to spectators, and not if one of its ligands is their like. Any other bond to one counts as another species, and so as another step. Whether such a layer would form, or last at a process's temperature, isn't tested here.", "the_layer_alone_in_rev-vdW-DF2": {"copies_by_their_bonds": {"Cl to 3 Mo": 6}}, "known_errors": ["Against 9 binding energies of H, O and small molecules on Ru, Rh and Ir, derived from measurements, the mean absolute error was 0.33 eV (29% of the mean size) in rev-vdW-DF2, 0.49 (43%) in r²SCAN+rVV10, 0.33 (29%) in optB88-vdW and 0.29 (25%) in RPBE. In rev-vdW-DF2, all of them were too strong. RPBE's error is mostly that of NH₃ and two alkanes, which it binds too weakly or not at all. In rev-vdW-DF2, 7 differences between them of over 0.2 eV (0.61 on average) were 25% off, and 100% had the right sign. So rev-vdW-DF2 missed our pass mark (0.2 eV and 25%, with differences under 50% off and 85% right in sign). Trends between faces are barely tested. No measured case had a halogen, a precursor or a large ligand, or was on Mo or a compound.", "That check is of clean faces. Among spectators only two values were checked, water's binding among O on Ru and CO's barrier to burning among O on Rh (with 0.44 of a layer, against the measured 0.5), and the mean absolute error was 0.18 eV (20% of the mean size) in rev-vdW-DF2, 0.33 (37%) in r²SCAN+rVV10, 0.18 (21%) in optB88-vdW and 0.27 (30%) in RPBE. These are too few for a pass.", "A lower arrangement may exist. A fragment that is no step's reactant has seldom had such a start.", "Of 161 random states and tops on covered faces, a search twice as long from another seed found one lower by over 0.1 eV for 29 (18%), by 1.12 eV at most, and only a higher one for 25. It found one for 1 of the 2 that had none.", "In 14 random cases with no spin in the narrower cells, VASP's r²SCAN+rVV10 gave the saddles' heights over their two ends within 0.008 eV of this program's on average (1.0% of their mean size), and 0.04 eV at worst."], "search": "The learned potential PET-MAD relaxed 56 starts, and then 32 changes to the lowest. Another learned potential relaxed the lowest again. DFT relaxed 5 of the proposed structures.", "reaction": "Cl(g) → Cl*", "its_energy_eV": {"covered": {"rev-vdW-DF2": -3.88, "r²SCAN+rVV10": -3.99, "optB88-vdW": -3.84, "RPBE": -3.18, "range": "0.81 eV, 22% of their mean size (0.15 eV without RPBE)", "signs": "agree"}, "clean": {"rev-vdW-DF2": -4.42, "r²SCAN+rVV10": -4.57, "optB88-vdW": -4.37, "RPBE": -3.83}}, "rise_from_the_clean_face_eV": {"rev-vdW-DF2": 0.54, "r²SCAN+rVV10": 0.58, "optB88-vdW": 0.53, "RPBE": 0.66, "range": "0.13 eV, 23% of their mean size (0.05 eV without RPBE)", "signs": "agree"}, "in_rev-vdW-DF2": {"bonded": "Cl to 3 Mo", "bonded_on_the_clean_face": "Cl to 3 Mo", "bonds_to_the_slab_Å": {"Cl1–Mo(s)": [2.45, 2.6, 2.61]}, "bader_charge_e": -0.57, "work_function_eV": {"the_layer_alone": 4.61, "with_it": 4.67}, "wavenumbers_cm-1": "135 165 257", "to_the_nearest_spectators_Å": ["Cl1–Cl(l) 3.24", "Cl1–Cl(l) 3.56", "Cl1–Cl(l) 3.89"], "structure_Å": "Cl1 0.00 0.00 1.84; Mo(s) -1.69 -0.65 -0.02; Mo(s) 1.12 -0.75 -0.20; Mo(s) 0.15 1.88 0.05; Cl(l) -1.26 2.98 1.85; Cl(l) -3.25 -1.44 1.87; Cl(l) 0.50 -3.86 1.89"}, "run_times": ["a search for a fragment's layers with the learned potential PET-MAD (80 atoms): 1,005 s on 16 vCPUs (AMD EPYC).", "anneals by molecular dynamics, and relaxations with a learned potential, and not DFT (70 atoms): 75 s on one shared H100.", "relaxations with a learned potential, and not DFT, 2 runs (70 to 71 atoms): 1 s each on one shared H100.", "rev-vdW-DF2 relaxation of a slab in our DFT code, 10 runs (70 to 71 atoms): 32 to 82 s each on 16 vCPUs (AMD EPYC).", "rev-vdW-DF2 single point on a slab in our DFT code, with a search for lower electronic states, 3 runs (70 to 71 atoms): 20 to 239 s each on 16 vCPUs (AMD EPYC).", "a search for a fragment's poses with the learned potential PET-MAD (65 atoms): 40 s on 16 vCPUs (AMD EPYC).", "a search for a fragment's poses among spectators with the learned potential PET-MAD (71 atoms): 80 s on 16 vCPUs (AMD EPYC).", "r²SCAN+rVV10 single point on a slab in our DFT code, with a search for lower electronic states, 2 runs (70 to 71 atoms): 107 to 117 s each on 16 vCPUs (AMD EPYC).", "optB88-vdW single point on a slab in our DFT code, with a search for lower electronic states, 2 runs (70 to 71 atoms): 36 to 40 s each on 16 vCPUs (AMD EPYC).", "RPBE single point on a slab in our DFT code, with a search for lower electronic states, 2 runs (70 to 71 atoms): 29 to 30 s each on 16 vCPUs (AMD EPYC).", "rev-vdW-DF2 force constants of an adsorbate by finite differences in our DFT code (71 atoms): 91 s on 16 vCPUs (AMD EPYC)."]}